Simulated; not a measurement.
{"material": "amorphous MgO on In₂AsP", "family": "amorphous insulators on silicon, germanium and other cubic channels", "design": {"channel": "In2AsP", "host": "Mg", "guest": null, "share": 0.4, "nitrogen": 0}, "what": "one periodic stack of amorphous MgO and In₂AsP(001), with two interfaces", "formula": "In48Mg95As20O107P20", "method": "A stack is periodic, with two abrupt interfaces on In₂AsP(001), and has no native oxide, interlayer, hydrogen or fixed charge. Both of the channel's faces end in In. The insulator has just enough extra anions to take the electrons of the faces' cut bonds. The channel is an unstrained, ordered cell of eight atoms, and not a random alloy. The insulator was melted and quenched between the faces by the learned potential PET-MAD, with every mass set to 25 u, under restraints that keep the channel whole, its back bonds free of anions, the anions apart and the film unpolarised. Then r²SCAN relaxed it for up to about eight steps at one k-point, with the channel's inner planes held, and lined up the two sides by the potentials at their atoms. The insulator's edges are medians over 6 cells of the glass alone, which PET-MAD quenched and r²SCAN relaxed. They are from PBE0 with 1/ε∞ of exact exchange, in one snapshot of PET-MAD's zero-point and 300 K vibrations. The channel's edges are HSE06's at r²SCAN's lattice, with the valence edge raised as spin–orbit coupling raises r²SCAN's. The code is our DFT code, but for the channel's lattice and spin–orbit shift and the glass's ε∞, which are VASP's.", "check_against_measurements": {"summary": "This method failed its check, against internal photoemission from one group on 12 channels and photoemission from seven groups on silicon. Between channels, a change in the insulator's conduction edge over the channel's valence edge was 0.68 eV off (root mean square), where 0.5 was allowed and predicting no change gives 0.70. A change of insulator was 0.69 eV off for electrons, against 0.64, and 0.87 for holes, against 0.92. Without silica, both were about twice as far off as predicting no change. Against internal photoemission, the conduction edges of insulators other than silica lay 0.5 eV too low on silicon, on average, and 0.5 eV too high on germanium. Barriers for holes were 0.7 eV too high on average, and Al₂O₃'s and HfO₂'s on silicon 0.9 to 2.3 eV too high. Nine of the alloy channels weren't compared, SiGe among them. The channel's gap, which the barrier for electrons subtracts, is unchecked, as are the density, the permittivity and the bonds.", "properties": {}}, "caveats": ["The potential feels no long-range field, and it sets where the ions near the interface end up, and so the interface's dipole. Melting eight pairs again in r²SCAN moved their mean barriers by up to 0.7 eV, and the standard errors leave that out.", "A stack has a gap if r²SCAN gives it over 0.3 eV at its one k-point. The others are averaged in, and the mean is unsound if they are the majority.", "By our own rule, a cell is partly crystallised if its cations' strongest Bragg peak is over half a perfect crystal's. Glassy ones have 0.15 to 0.4 of it, and some lie between.", "The hybrid's gaps of these glasses can miss those of real films by about 2 eV either way. Silica's is 9.9 eV against a measured 8.9 (Afanas'ev and Stesmans, 2000)."], "this_stack": {"electron_barrier_ev": 2.446, "hole_barrier_ev": 2.471, "r2scan_gap_at_one_k_point_ev": 1.526}, "mean_of_all_stacks": {"electron_barrier_ev": 2.542, "hole_barrier_ev": 2.375, "percent_with_a_gap": 100.0}, "partly_crystallised": false, "strongest_bragg_peak_of_the_cations": 0.181, "mean_atom_of_the_channel_faces": {"bonds_to_insulator_anions": 2.062, "bonds_to_insulator_cations": 0.625, "bonds_along_the_face": 0.125, "share_with_under_four_bonds": 0.0}, "largest_force_left_ev_angstrom": 0.498, "quench_ps": 14.1, "structure_from_learned_potential": {"lattice_angstrom": [[12.012, 0.0, 0.0], [0.0, 12.012, 0.0], [0.0, 0.0, 33.893]], "sites_fractional": [["In", 0.9945, 0.9869, 0.4368], ["In", 0.2486, 0.2758, 0.4434], ["In", 0.0095, 0.491, 0.4377], ["In", 0.302, 0.7656, 0.4524], ["In", 0.5203, 0.9894, 0.4409], ["In", 0.7711, 0.2806, 0.4414], ["In", 0.4966, 0.4897, 0.4461], ["In", 0.7676, 0.7724, 0.4435], ["P", 0.1275, 0.3695, 0.3936], ["As", 0.3794, 0.1277, 0.4039], ["P", 0.1406, 0.8663, 0.4039], ["As", 0.3824, 0.6264, 0.4007], ["P", 0.6291, 0.3829, 0.3993], ["As", 0.8703, 0.1274, 0.3987], ["P", 0.6346, 0.8706, 0.3964], ["As", 0.8749, 0.628, 0.4002], ["In", 0.0025, 0.2459, 0.3526], ["In", 0.2495, 0.0014, 0.3573], ["In", 0.0113, 0.752, 0.3565], ["In", 0.2497, 0.5056, 0.3545], ["In", 0.5048, 0.2515, 0.3563], ["In", 0.747, 0.0028, 0.3524], ["In", 0.5047, 0.7481, 0.3536], ["In", 0.7472, 0.5058, 0.3542], ["P", 0.125, 0.125, 0.3101], ["As", 0.375, 0.375, 0.3101], ["P", 0.125, 0.625, 0.3101], ["As", 0.375, 0.875, 0.3101], ["P", 0.625, 0.125, 0.3101], ["As", 0.875, 0.375, 0.3101], ["P", 0.625, 0.625, 0.3101], ["As", 0.875, 0.875, 0.3101], ["In", 0.004, 0.0, 0.2658], ["In", 0.246, 0.25, 0.2658], ["In", 0.004, 0.5, 0.2658], ["In", 0.246, 0.75, 0.2658], ["In", 0.504, 0.0, 0.2658], ["In", 0.746, 0.25, 0.2658], ["In", 0.504, 0.5, 0.2658], ["In", 0.746, 0.75, 0.2658], ["P", 0.125, 0.375, 0.2215], ["As", 0.375, 0.125, 0.2215], ["P", 0.125, 0.875, 0.2215], ["As", 0.375, 0.625, 0.2215], ["P", 0.625, 0.375, 0.2215], ["As", 0.875, 0.125, 0.2215], ["P", 0.625, 0.875, 0.2215], ["As", 0.875, 0.625, 0.2215], ["In", 0.004, 0.25, 0.1772], ["In", 0.246, 0.0, 0.1772], ["In", 0.004, 0.75, 0.1772], ["In", 0.246, 0.5, 0.1772], ["In", 0.504, 0.25, 0.1772], ["In", 0.746, 0.0, 0.1772], ["In", 0.504, 0.75, 0.1772], ["In", 0.746, 0.5, 0.1772], ["P", 0.125, 0.125, 0.1329], ["As", 0.375, 0.375, 0.1329], ["P", 0.125, 0.625, 0.1329], ["As", 0.375, 0.875, 0.1329], ["P", 0.625, 0.125, 0.1329], ["As", 0.875, 0.375, 0.1329], ["P", 0.625, 0.625, 0.1329], ["As", 0.875, 0.875, 0.1329], ["In", 0.9975, 0.0103, 0.0866], ["In", 0.2457, 0.2524, 0.0891], ["In", 0.9974, 0.5057, 0.0883], ["In", 0.2444, 0.7546, 0.0906], ["In", 0.504, 0.0037, 0.0885], ["In", 0.7509, 0.2471, 0.0859], ["In", 0.5054, 0.5003, 0.0888], ["In", 0.7525, 0.7473, 0.089], ["P", 0.1341, 0.3912, 0.0471], ["As", 0.3813, 0.1356, 0.0411], ["P", 0.1364, 0.8867, 0.0465], ["As", 0.3923, 0.6489, 0.0463], ["P", 0.6257, 0.3817, 0.0425], ["As", 0.8702, 0.1244, 0.0364], ["P", 0.6457, 0.8918, 0.0485], ["As", 0.8753, 0.6308, 0.0382], ["In", 0.0242, 0.2551, 0.0058], ["In", 0.252, 0.0117, 0.9983], ["In", 0.0306, 0.7556, 0.0023], ["In", 0.2555, 0.5327, 0.0077], ["In", 0.5219, 0.2457, 0.9959], ["In", 0.7, 0.9871, 0.9824], ["In", 0.5408, 0.7613, 0.0044], ["In", 0.7231, 0.5186, 0.9955], ["O", 0.5149, 0.0565, 0.6223], ["O", 0.823, 0.1422, 0.6118], ["Mg", 0.0504, 0.862, 0.8409], ["O", 0.1657, 0.6482, 0.7449], ["Mg", 0.2491, 0.0943, 0.7052], ["Mg", 0.8965, 0.7772, 0.7117], ["Mg", 0.2622, 0.2804, 0.6284], ["O", 0.3649, 0.3552, 0.7888], ["Mg", 0.8852, 0.786, 0.527], ["Mg", 0.576, 0.1987, 0.884], ["O", 0.0916, 0.9905, 0.804], ["O", 0.0646, 0.2924, 0.7691], ["Mg", 0.6168, 0.85, 0.5315], ["Mg", 0.9676, 0.9915, 0.7385], ["O", 0.8893, 0.0404, 0.6907], ["O", 0.6347, 0.7528, 0.5808], ["Mg", 0.7018, 0.4946, 0.832], ["Mg", 0.9215, 0.04, 0.5751], ["O", 0.1091, 0.1135, 0.9814], ["O", 0.1265, 0.5864, 0.4613], ["O", 0.1443, 0.4721, 0.8266], ["Mg", 0.0714, 0.7276, 0.5822], ["Mg", 0.7134, 0.2673, 0.9403], ["O", 0.2751, 0.7712, 0.6822], ["O", 0.677, 0.4888, 0.7343], ["Mg", 0.0334, 0.5627, 0.7266], ["O", 0.7217, 0.8215, 0.8915], ["Mg", 0.4362, 0.9934, 0.7476], ["Mg", 0.4649, 0.9295, 0.916], ["Mg", 0.177, 0.939, 0.9163], ["O", 0.6252, 0.6425, 0.9696], ["Mg", 0.666, 0.1051, 0.6114], ["Mg", 0.5037, 0.3791, 0.5805], ["O", 0.5328, 0.0902, 0.7797], ["Mg", 0.3964, 0.7226, 0.7805], ["O", 0.4235, 0.6118, 0.7362], ["O", 0.5379, 0.3144, 0.9366], ["Mg", 0.1838, 0.001, 0.6008], ["Mg", 0.7366, 0.4943, 0.5938], ["Mg", 0.8992, 0.2391, 0.7615], ["Mg", 0.8381, 0.9564, 0.8077], ["Mg", 0.1179, 0.8432, 0.6553], ["O", 0.9572, 0.2535, 0.8514], ["Mg", 0.8272, 0.4595, 0.7519], ["Mg", 0.0102, 0.5907, 0.8644], ["Mg", 0.213, 0.1429, 0.5426], ["O", 0.2578, 0.2488, 0.6852], ["O", 0.9566, 0.5328, 0.7757], ["O", 0.432, 0.1653, 0.5295], ["Mg", 0.5968, 0.1777, 0.5181], ["O", 0.7467, 0.1808, 0.8925], ["O", 0.3865, 0.6736, 0.5857], ["Mg", 0.2812, 0.6157, 0.7076], ["O", 0.2971, 0.2232, 0.9148], ["Mg", 0.0, 0.1915, 0.5134], ["O", 0.0702, 0.0634, 0.4844], ["O", 0.0508, 0.7928, 0.5265], ["O", 0.3961, 0.9056, 0.4708], ["Mg", 0.7909, 0.2319, 0.563], ["O", 0.3148, 0.9557, 0.9452], ["Mg", 0.3751, 0.3585, 0.9231], ["O", 0.7213, 0.7461, 0.502], ["O", 0.3172, 0.6608, 0.8282], ["Mg", 0.8569, 0.9526, 0.6469], ["O", 0.2036, 0.9922, 0.6607], ["Mg", 0.2765, 0.6888, 0.629], ["Mg", 0.6566, 0.3339, 0.7125], ["O", 0.9949, 0.2408, 0.6569], ["O", 0.2495, 0.9784, 0.5408], ["O", 0.455, 0.2131, 0.8459], ["Mg", 0.7874, 0.9977, 0.5044], ["O", 0.6503, 0.7216, 0.7204], ["O", 0.4187, 0.4715, 0.88], ["Mg", 0.5342, 0.0064, 0.8321], ["Mg", 0.4485, 0.4579, 0.6633], ["Mg", 0.829, 0.3964, 0.5124], ["Mg", 0.5348, 0.6473, 0.6068], ["O", 0.7962, 0.5279, 0.541], ["O", 0.6583, 0.1537, 0.9776], ["Mg", 0.1337, 0.6573, 0.5098], ["Mg", 0.8966, 0.6836, 0.7918], ["Mg", 0.4799, 0.3765, 0.8352], ["Mg", 0.1291, 0.477, 0.9428], ["O", 0.843, 0.0879, 0.7716], ["O", 0.9325, 0.6784, 0.9081], ["O", 0.0882, 0.1094, 0.7225], ["O", 0.4315, 0.3124, 0.6281], ["O", 0.8858, 0.6105, 0.7021], ["Mg", 0.3273, 0.8127, 0.5583], ["O", 0.8559, 0.125, 0.5264], ["O", 0.8232, 0.7879, 0.6581], ["Mg", 0.9802, 0.4003, 0.8137], ["Mg", 0.6752, 0.7699, 0.8398], ["Mg", 0.667, 0.8386, 0.7641], ["O", 0.0891, 0.6616, 0.6384], ["O", 0.8346, 0.3244, 0.7108], ["Mg", 0.2061, 0.3367, 0.8042], ["Mg", 0.4585, 0.4545, 0.7565], ["O", 0.8293, 0.9728, 0.942], ["O", 0.0721, 0.4442, 0.6906], ["O", 0.3921, 0.3599, 0.4614], ["O", 0.8118, 0.9128, 0.5551], ["Mg", 0.1513, 0.1989, 0.932], ["O", 0.043, 0.8536, 0.7094], ["Mg", 0.7797, 0.8014, 0.5983], ["O", 0.9191, 0.3394, 0.5579], ["Mg", 0.3201, 0.1418, 0.8668], ["O", 0.1704, 0.8196, 0.88], ["Mg", 0.3542, 0.9136, 0.6663], ["O", 0.6203, 0.0168, 0.4954], ["Mg", 0.1931, 0.4294, 0.5539], ["O", 0.0453, 0.8582, 0.9499], ["Mg", 0.502, 0.6944, 0.6939], ["Mg", 0.4232, 0.232, 0.6838], ["O", 0.0061, 0.9605, 0.6209], ["O", 0.7547, 0.4347, 0.9408], ["Mg", 0.943, 0.5245, 0.5701], ["Mg", 0.593, 0.4523, 0.9064], ["O", 0.5696, 0.0328, 0.8882], ["Mg", 0.1469, 0.5002, 0.6434], ["O", 0.3036, 0.5397, 0.6578], ["Mg", 0.2604, 0.9751, 0.8024], ["Mg", 0.9471, 0.3437, 0.898], ["O", 0.474, 0.898, 0.5554], ["O", 0.68, 0.9277, 0.8151], ["Mg", 0.3984, 0.5864, 0.5355], ["O", 0.2796, 0.4381, 0.9592], ["Mg", 0.4079, 0.1954, 0.79], ["O", 0.5007, 0.8259, 0.6578], ["O", 0.5874, 0.5142, 0.5775], ["O", 0.2746, 0.1484, 0.5959], ["Mg", 0.6803, 0.0797, 0.7501], ["O", 0.2074, 0.8242, 0.6012], ["Mg", 0.5683, 0.0397, 0.6777], ["Mg", 0.7351, 0.9989, 0.89], ["O", 0.1425, 0.5708, 0.8977], ["Mg", 0.8765, 0.8333, 0.9069], ["O", 0.6951, 0.9478, 0.6338], ["O", 0.6219, 0.2337, 0.5741], ["O", 0.085, 0.069, 0.905], ["O", 0.7053, 0.2901, 0.4986], ["Mg", 0.041, 0.0755, 0.667], ["O", 0.4124, 0.0567, 0.6948], ["O", 0.0432, 0.3292, 0.9443], ["O", 0.0991, 0.5654, 0.5557], ["Mg", 0.6082, 0.7368, 0.9191], ["O", 0.6188, 0.9464, 0.7228], ["O", 0.4679, 0.7664, 0.8887], ["Mg", 0.8075, 0.5698, 0.9042], ["Mg", 0.0199, 0.2654, 0.599], ["Mg", 0.6674, 0.8414, 0.6793], ["O", 0.7486, 0.6409, 0.8075], ["O", 0.9136, 0.365, 0.4655], ["O", 0.641, 0.358, 0.8601], ["Mg", 0.4025, 0.9999, 0.5196], ["O", 0.2978, 0.0946, 0.7636], ["Mg", 0.9293, 0.3952, 0.6692], ["O", 0.4921, 0.3612, 0.709], ["O", 0.5481, 0.7457, 0.7996], ["Mg", 0.9865, 0.0177, 0.9498], ["Mg", 0.7876, 0.2718, 0.8456], ["Mg", 0.2657, 0.5309, 0.8637], ["O", 0.3228, 0.8637, 0.7634], ["Mg", 0.1185, 0.933, 0.5135], ["O", 0.5697, 0.8751, 0.9583], ["Mg", 0.1067, 0.2863, 0.7071], ["Mg", 0.4877, 0.6218, 0.8512], ["O", 0.5699, 0.5786, 0.6587], ["O", 0.1244, 0.6246, 0.9768], ["O", 0.6613, 0.1723, 0.6943], ["Mg", 0.3259, 0.8016, 0.8629], ["O", 0.8174, 0.3504, 0.7953], ["O", 0.8735, 0.8942, 0.4698], ["Mg", 0.6204, 0.6164, 0.7698], ["Mg", 0.137, 0.1382, 0.7768], ["Mg", 0.1543, 0.6204, 0.8008], ["Mg", 0.5473, 0.8963, 0.6074], ["O", 0.291, 0.7095, 0.5111], ["O", 0.8666, 0.4937, 0.6271], ["O", 0.146, 0.3739, 0.6053], ["O", 0.0307, 0.7077, 0.8235], ["O", 0.359, 0.9707, 0.8489], ["Mg", 0.049, 0.116, 0.8515], ["Mg", 0.6571, 0.6077, 0.5287], ["Mg", 0.188, 0.8092, 0.7322], ["O", 0.3613, 0.4279, 0.5509], ["O", 0.8543, 0.8351, 0.7643], ["O", 0.5434, 0.5082, 0.8058], ["Mg", 0.8296, 0.1824, 0.6736], ["Mg", 0.435, 0.1595, 0.5911], ["O", 0.524, 0.5751, 0.4973], ["Mg", 0.0978, 0.714, 0.9209], ["O", 0.9054, 0.6988, 0.5838], ["O", 0.1969, 0.1854, 0.8301], ["O", 0.9102, 0.935, 0.8592], ["Mg", 0.7151, 0.5929, 0.6923], ["O", 0.0606, 0.1329, 0.5654], ["Mg", 0.3654, 0.3086, 0.5135], ["O", 0.6475, 0.5932, 0.8824], ["O", 0.2017, 0.2766, 0.5072], ["O", 0.8947, 0.4726, 0.8672], ["Mg", 0.9216, 0.6487, 0.6432]]}, "structure_after_r2scan": {"lattice_angstrom": [[12.012, 0.0, 0.0], [0.0, 12.012, 0.0], [0.0, 0.0, 33.893]], "sites_fractional": [["In", 0.9841, 0.9728, 0.4412], ["In", 0.2371, 0.2665, 0.4448], ["In", 0.0027, 0.4943, 0.4348], ["In", 0.2767, 0.7512, 0.4533], ["In", 0.5052, 0.9744, 0.4414], ["In", 0.7617, 0.2741, 0.4393], ["In", 0.4793, 0.4789, 0.4435], ["In", 0.7541, 0.7617, 0.4456], ["P", 0.1229, 0.3665, 0.3939], ["As", 0.3714, 0.1211, 0.4048], ["P", 0.1317, 0.8627, 0.4039], ["As", 0.3731, 0.6243, 0.4003], ["P", 0.6198, 0.3773, 0.3982], ["As", 0.87, 0.1199, 0.4004], ["P", 0.628, 0.8646, 0.3966], ["As", 0.8653, 0.6275, 0.399], ["In", 0.9976, 0.2407, 0.3535], ["In", 0.2438, 0.9971, 0.3579], ["In", 0.0061, 0.7494, 0.3566], ["In", 0.2463, 0.5015, 0.3546], ["In", 0.4971, 0.2441, 0.3564], ["In", 0.7438, 0.9986, 0.3539], ["In", 0.5001, 0.7435, 0.354], ["In", 0.7418, 0.5002, 0.3542], ["P", 0.125, 0.125, 0.3101], ["As", 0.375, 0.375, 0.3101], ["P", 0.125, 0.625, 0.3101], ["As", 0.375, 0.875, 0.3101], ["P", 0.625, 0.125, 0.3101], ["As", 0.875, 0.375, 0.3101], ["P", 0.625, 0.625, 0.3101], ["As", 0.875, 0.875, 0.3101], ["In", 0.004, 0.0, 0.2658], ["In", 0.246, 0.25, 0.2658], ["In", 0.004, 0.5, 0.2658], ["In", 0.246, 0.75, 0.2658], ["In", 0.504, 0.0, 0.2658], ["In", 0.746, 0.25, 0.2658], ["In", 0.504, 0.5, 0.2658], ["In", 0.746, 0.75, 0.2658], ["P", 0.125, 0.375, 0.2215], ["As", 0.375, 0.125, 0.2215], ["P", 0.125, 0.875, 0.2215], ["As", 0.375, 0.625, 0.2215], ["P", 0.625, 0.375, 0.2215], ["As", 0.875, 0.125, 0.2215], ["P", 0.625, 0.875, 0.2215], ["As", 0.875, 0.625, 0.2215], ["In", 0.004, 0.25, 0.1772], ["In", 0.246, 0.0, 0.1772], ["In", 0.004, 0.75, 0.1772], ["In", 0.246, 0.5, 0.1772], ["In", 0.504, 0.25, 0.1772], ["In", 0.746, 0.0, 0.1772], ["In", 0.504, 0.75, 0.1772], ["In", 0.746, 0.5, 0.1772], ["P", 0.125, 0.125, 0.1329], ["As", 0.375, 0.375, 0.1329], ["P", 0.125, 0.625, 0.1329], ["As", 0.375, 0.875, 0.1329], ["P", 0.625, 0.125, 0.1329], ["As", 0.875, 0.375, 0.1329], ["P", 0.625, 0.625, 0.1329], ["As", 0.875, 0.875, 0.1329], ["In", 0.9961, 0.0101, 0.0864], ["In", 0.2471, 0.2488, 0.0888], ["In", 0.9982, 0.5035, 0.0883], ["In", 0.2437, 0.7541, 0.0906], ["In", 0.504, 0.0007, 0.088], ["In", 0.7509, 0.2434, 0.086], ["In", 0.5075, 0.4956, 0.0888], ["In", 0.7578, 0.7393, 0.0887], ["P", 0.1292, 0.3831, 0.0481], ["As", 0.3727, 0.1235, 0.0408], ["P", 0.1289, 0.8797, 0.0469], ["As", 0.3836, 0.6355, 0.0473], ["P", 0.6208, 0.3681, 0.0425], ["As", 0.8614, 0.1149, 0.0362], ["P", 0.6413, 0.8773, 0.0493], ["As", 0.8695, 0.6146, 0.0366], ["In", 0.012, 0.2509, 0.0072], ["In", 0.2365, 0.0052, 0.9974], ["In", 0.0241, 0.7424, 0.0041], ["In", 0.2485, 0.5209, 0.0074], ["In", 0.5149, 0.2302, 0.9967], ["In", 0.6774, 0.9543, 0.9807], ["In", 0.5406, 0.7329, 0.0086], ["In", 0.7257, 0.4861, 0.9919], ["O", 0.5011, 0.0347, 0.6223], ["O", 0.8016, 0.1337, 0.6155], ["Mg", 0.0339, 0.8369, 0.8377], ["O", 0.14, 0.6219, 0.7455], ["Mg", 0.2337, 0.0717, 0.7055], ["Mg", 0.8717, 0.7385, 0.7174], ["Mg", 0.2541, 0.262, 0.6283], ["O", 0.331, 0.3255, 0.7923], ["Mg", 0.8565, 0.7491, 0.534], ["Mg", 0.5449, 0.1671, 0.8861], ["O", 0.0769, 0.9318, 0.7894], ["O", 0.0367, 0.2599, 0.7703], ["Mg", 0.6134, 0.8118, 0.5396], ["Mg", 0.975, 0.9518, 0.7401], ["O", 0.8702, 0.0261, 0.7016], ["O", 0.6218, 0.733, 0.5917], ["Mg", 0.6849, 0.4488, 0.8304], ["Mg", 0.8908, 0.0131, 0.5834], ["O", 0.0934, 0.106, 0.9839], ["O", 0.1167, 0.6013, 0.4569], ["O", 0.1116, 0.4465, 0.8286], ["Mg", 0.0465, 0.695, 0.5836], ["Mg", 0.7088, 0.2087, 0.9392], ["O", 0.2459, 0.7449, 0.6819], ["O", 0.6562, 0.4662, 0.7372], ["Mg", 0.0116, 0.5306, 0.7292], ["O", 0.7121, 0.7712, 0.8927], ["Mg", 0.4229, 0.9661, 0.7477], ["Mg", 0.4384, 0.8957, 0.9198], ["Mg", 0.1497, 0.9218, 0.9171], ["O", 0.6203, 0.6133, 0.9731], ["Mg", 0.6513, 0.0799, 0.6112], ["Mg", 0.5048, 0.3642, 0.5832], ["O", 0.5088, 0.0654, 0.7819], ["Mg", 0.3728, 0.6939, 0.7811], ["O", 0.3942, 0.5826, 0.7371], ["O", 0.5155, 0.2835, 0.9366], ["Mg", 0.1844, 0.9875, 0.6013], ["Mg", 0.7449, 0.5337, 0.5921], ["Mg", 0.8723, 0.2177, 0.7632], ["Mg", 0.8096, 0.9358, 0.8096], ["Mg", 0.0951, 0.8209, 0.6541], ["O", 0.9177, 0.2454, 0.8608], ["Mg", 0.8075, 0.4356, 0.7512], ["Mg", 0.9965, 0.5705, 0.8669], ["Mg", 0.2096, 0.1197, 0.5403], ["O", 0.2427, 0.2252, 0.6846], ["O", 0.9295, 0.511, 0.7775], ["O", 0.4178, 0.1429, 0.5275], ["Mg", 0.585, 0.1611, 0.5163], ["O", 0.712, 0.1329, 0.8891], ["O", 0.3702, 0.6513, 0.5867], ["Mg", 0.2544, 0.5915, 0.7075], ["O", 0.2646, 0.206, 0.9127], ["Mg", 0.9789, 0.1558, 0.5224], ["O", 0.0559, 0.0411, 0.4908], ["O", 0.022, 0.7678, 0.5305], ["O", 0.3809, 0.8881, 0.4699], ["Mg", 0.7726, 0.2182, 0.5652], ["O", 0.2907, 0.9361, 0.9451], ["Mg", 0.353, 0.3346, 0.9235], ["O", 0.7075, 0.714, 0.5034], ["O", 0.2885, 0.6346, 0.8281], ["Mg", 0.8356, 0.9192, 0.6632], ["O", 0.1838, 0.9685, 0.66], ["Mg", 0.2536, 0.663, 0.6285], ["Mg", 0.6325, 0.3127, 0.7159], ["O", 0.9788, 0.2144, 0.6591], ["O", 0.2412, 0.9536, 0.5423], ["O", 0.425, 0.1779, 0.847], ["Mg", 0.7648, 0.9769, 0.507], ["O", 0.6237, 0.6949, 0.7241], ["O", 0.3838, 0.4406, 0.879], ["Mg", 0.4975, 0.9859, 0.8347], ["Mg", 0.4277, 0.4338, 0.6667], ["Mg", 0.8307, 0.3731, 0.5103], ["Mg", 0.518, 0.6195, 0.6079], ["O", 0.8019, 0.5057, 0.5386], ["O", 0.6391, 0.1209, 0.9794], ["Mg", 0.1158, 0.6409, 0.5103], ["Mg", 0.8678, 0.6558, 0.7978], ["Mg", 0.4524, 0.3443, 0.8376], ["Mg", 0.113, 0.4602, 0.9451], ["O", 0.7942, 0.0885, 0.7865], ["O", 0.923, 0.6712, 0.9062], ["O", 0.0766, 0.0813, 0.7222], ["O", 0.4233, 0.2948, 0.6297], ["O", 0.8629, 0.5724, 0.7028], ["Mg", 0.3107, 0.7912, 0.5592], ["O", 0.8341, 0.0955, 0.5341], ["O", 0.7951, 0.7573, 0.6659], ["Mg", 0.9424, 0.3843, 0.8199], ["Mg", 0.6284, 0.7478, 0.8431], ["Mg", 0.6413, 0.8142, 0.7676], ["O", 0.0701, 0.6289, 0.6376], ["O", 0.8131, 0.3016, 0.7121], ["Mg", 0.1684, 0.305, 0.8078], ["Mg", 0.424, 0.4277, 0.7598], ["O", 0.8076, 0.9514, 0.941], ["O", 0.0541, 0.4162, 0.6925], ["O", 0.3794, 0.3502, 0.4621], ["O", 0.7746, 0.8836, 0.5568], ["Mg", 0.1197, 0.1883, 0.9321], ["O", 0.015, 0.8188, 0.7078], ["Mg", 0.763, 0.7934, 0.6072], ["O", 0.9222, 0.3014, 0.554], ["Mg", 0.2841, 0.1138, 0.8667], ["O", 0.1495, 0.8024, 0.8802], ["Mg", 0.3318, 0.8844, 0.6711], ["O", 0.6036, 0.0072, 0.4935], ["Mg", 0.1859, 0.4017, 0.5539], ["O", 0.0282, 0.8441, 0.9523], ["Mg", 0.477, 0.6676, 0.6965], ["Mg", 0.4094, 0.2072, 0.6847], ["O", 0.9627, 0.9284, 0.6282], ["O", 0.7492, 0.3723, 0.9419], ["Mg", 0.9446, 0.4661, 0.5711], ["Mg", 0.6007, 0.4075, 0.9091], ["O", 0.5337, 0.9992, 0.8917], ["Mg", 0.1281, 0.4709, 0.6453], ["O", 0.283, 0.5139, 0.6583], ["Mg", 0.242, 0.9393, 0.798], ["Mg", 0.8927, 0.3507, 0.9054], ["O", 0.4653, 0.8686, 0.5565], ["O", 0.6538, 0.9039, 0.8239], ["Mg", 0.3825, 0.5685, 0.5351], ["O", 0.2636, 0.4174, 0.961], ["Mg", 0.384, 0.169, 0.7902], ["O", 0.4782, 0.8056, 0.6626], ["O", 0.5925, 0.4992, 0.5765], ["O", 0.268, 0.1337, 0.5944], ["Mg", 0.6535, 0.0638, 0.7533], ["O", 0.1812, 0.7997, 0.6002], ["Mg", 0.553, 0.0158, 0.6787], ["Mg", 0.6968, 0.9653, 0.8862], ["O", 0.1268, 0.5517, 0.8997], ["Mg", 0.8671, 0.8236, 0.9071], ["O", 0.6813, 0.9299, 0.6409], ["O", 0.6021, 0.2109, 0.5732], ["O", 0.054, 0.0521, 0.9099], ["O", 0.7025, 0.272, 0.4981], ["Mg", 0.0196, 0.051, 0.6686], ["O", 0.3947, 0.0314, 0.6955], ["O", 0.0163, 0.3217, 0.9468], ["O", 0.085, 0.5366, 0.5534], ["Mg", 0.5849, 0.6997, 0.9224], ["O", 0.5983, 0.9246, 0.7266], ["O", 0.4506, 0.7377, 0.8879], ["Mg", 0.7782, 0.6068, 0.8872], ["Mg", 0.011, 0.2319, 0.6021], ["Mg", 0.6397, 0.8143, 0.6838], ["O", 0.7206, 0.6154, 0.8167], ["O", 0.8972, 0.3727, 0.4596], ["O", 0.6169, 0.3199, 0.86], ["Mg", 0.3978, 0.9735, 0.5201], ["O", 0.2764, 0.0693, 0.7648], ["Mg", 0.9102, 0.3699, 0.6703], ["O", 0.4687, 0.3369, 0.7128], ["O", 0.5235, 0.7235, 0.7986], ["Mg", 0.9643, 0.001, 0.9556], ["Mg", 0.7594, 0.2188, 0.8414], ["Mg", 0.2383, 0.5023, 0.8632], ["O", 0.3085, 0.8348, 0.759], ["Mg", 0.0928, 0.9131, 0.5243], ["O", 0.5501, 0.8389, 0.9592], ["Mg", 0.0882, 0.2569, 0.7079], ["Mg", 0.464, 0.5774, 0.8567], ["O", 0.546, 0.5538, 0.6608], ["O", 0.1169, 0.6131, 0.9777], ["O", 0.637, 0.1516, 0.6985], ["Mg", 0.3042, 0.7751, 0.8623], ["O", 0.7897, 0.3331, 0.7974], ["O", 0.8541, 0.886, 0.4701], ["Mg", 0.597, 0.5891, 0.7737], ["Mg", 0.1136, 0.1053, 0.7778], ["Mg", 0.1288, 0.5937, 0.8012], ["Mg", 0.5268, 0.8712, 0.611], ["O", 0.2738, 0.6916, 0.512], ["O", 0.8629, 0.4633, 0.6247], ["O", 0.1293, 0.3492, 0.6052], ["O", 0.0088, 0.6826, 0.8241], ["O", 0.3319, 0.94, 0.8459], ["Mg", 0.9984, 0.102, 0.8597], ["Mg", 0.6501, 0.5605, 0.5219], ["Mg", 0.161, 0.7831, 0.7333], ["O", 0.3556, 0.4088, 0.5529], ["O", 0.8244, 0.8067, 0.7683], ["O", 0.5174, 0.4775, 0.8077], ["Mg", 0.8071, 0.1599, 0.6767], ["Mg", 0.4299, 0.144, 0.59], ["O", 0.5076, 0.5511, 0.4969], ["Mg", 0.083, 0.6972, 0.9219], ["O", 0.8709, 0.6745, 0.59], ["O", 0.1492, 0.147, 0.8329], ["O", 0.9029, 0.9252, 0.8573], ["Mg", 0.6884, 0.5697, 0.6949], ["O", 0.0507, 0.0894, 0.5714], ["Mg", 0.3613, 0.2923, 0.5141], ["O", 0.6148, 0.5577, 0.8878], ["O", 0.196, 0.2622, 0.5091], ["O", 0.8649, 0.4724, 0.8669], ["Mg", 0.906, 0.6188, 0.6463]]}, "definitions": "The barrier for holes is the channel's valence edge less the insulator's, and that for electrons is the insulator's conduction edge less the channel's. By our own rule, the glass's valence edge passes over one filled level for every 20 anions, which in oxides usually puts it 0.2 to 0.7 eV under the highest, and with nitrogen can put it further. Its conduction edge passes over up to as many empty levels that are spread over fewer than ten atoms.", "run_times": ["r²SCAN and HSE06 on the channel's crystal in our DFT code (8 atoms): 118 s on 16 vCPUs (AMD EPYC).", "melt, quench and vibrations of the glass with PET-MAD, 6 runs (132 atoms): 2,167 to 2,276 s each on 4 vCPUs (AMD EPYC).", "r²SCAN relaxation of the glass in our DFT code, 6 runs (132 atoms): 111 to 925 s each on 16 vCPUs (AMD EPYC, Intel Xeon).", "levels of the glass in our DFT code, once with HSE06 and twice with dielectric-dependent PBE0, 6 runs (132 atoms): 323 to 548 s each on 16 vCPUs (AMD EPYC).", "melt and quench of the insulator on the channel with PET-MAD, 10 runs (290 atoms): 1,223 to 3,472 s each on 16 vCPUs (AMD EPYC).", "r²SCAN relaxation of the stack in our DFT code, 10 runs (290 atoms): 247 to 987 s each on 16 vCPUs (AMD EPYC, Intel Xeon)."]}